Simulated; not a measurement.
{"formula": "Y2Mg3Pd4", "space_group": "P-3m1", "property": "plasma frequency and Fermi velocity", "method": {"name": "r²SCAN", "program": "The DFT code and BoltzTraP2 26.3.1", "known_error": "In our tests on 28 metals, its plasma frequencies missed the measured ones by 13% in the median and were mostly too high, most of all in the magnets Fe and FeSn, at 1.7 and 2.6 times the measured."}, "notes": ["BoltzTraP2 interpolated the bands from 1040 irreducible k-points. The sums over the Fermi surface are at 300 K, without spin–orbit coupling. The plasma frequency is Drude's, unscreened. All electrons are taken to have one mean free path λ, which isn't calculated. Correlations that make electrons heavier are left out."], "structure": {"cell": {"a": 4.693, "c": 9.091}, "sites": [["Y", "2d", "1/3", "2/3", 0.2137], ["Mg", "1a", 0, 0, 0], ["Mg", "2d", "1/3", "2/3", 0.58], ["Pd", "2c", 0, 0, 0.3503], ["Pd", "2d", "1/3", "2/3", 0.8962]], "relaxed_in": "r²SCAN", "starting_structure": "a calculated one from the Alexandria database"}, "values": {"plasma_frequency_eV": 5.15, "rms_fermi_velocity_1e5_m_per_s": 6.36, "resistivity_times_mean_free_path_1e-16_ohm_m2": 12.3, "lowest_plasma_frequency_eV": 4.83, "highest_plasma_frequency_eV": 5.31, "resistivity_times_mean_free_path_along_best_axis_1e-16_ohm_m2": 11.4, "resistivity_times_mean_free_path_along_worst_axis_1e-16_ohm_m2": 14.7}, "ground_state": {"method": "r²SCAN", "program": "dft", "energy_above_hull_meV_per_atom": 78, "magnetic_order": "none"}, "notes_on_the_results": {"notes": ["The plasma frequency is 5.31 eV in the ab plane and 4.83 along c, with a root mean square of 5.15. On their own k-mesh, these sums have 0.48 states per eV and atom at the Fermi level.", "The resistivity times λ is 11.4 × 10⁻¹⁶ Ω m² in the ab plane and 14.7 along c, with a harmonic mean of 12.3."]}, "run_times": {"this_property": ["r²SCAN single point with band energies (9 atoms, 375 k-points, bands at 58 k-points): 23 s on 4 vCPUs (Intel Xeon).", "r²SCAN single point with band energies, 6 runs (9 atoms, 375 k-points): from 11 s (bands at 396 k-points) to 23 s (bands at 161 k-points) on 16 vCPUs, summing to 1.7 min.", "BoltzTraP2, band interpolation and Boltzmann transport, 4 runs (9 atoms, 6 bands): from 5 s (58 irreducible k-points) to 11 s (1,040 irreducible k-points) on 4 vCPUs (AMD EPYC), summing to 29 s.", "Together these used 30 vCPU-minutes."]}}